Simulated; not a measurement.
{"formula": "LaRh2Si2N", "space_group": "I4/mmm", "property": "surface energy and work function", "of": {"face": "(1 0 1)", "termination": "half a plane of La, with Rh at 0.95 Å beneath it as cut"}, "method": {"name": "r²SCAN on a slab", "program": "dft", "known_error": "In our r²SCAN tests, work functions were 0.2 eV too low on average and up to 0.7 (37 faces of 16 crystals), and five elements' mean surface energies within 21% of measurement; compounds' are untested."}, "notes": ["The surface stress is rough: in our test on one face of a metal, it went from 0.8 to 1.9 N/m with the mesh and the thickness.", "The cut leaves half of one plane on each side, and a face that ends in a whole plane can have very different values.", "The slab is bare and stoichiometric. A learned potential (PET-OMat) chose its cut and starting positions, from which r²SCAN relaxed it. A reconstruction may have been missed, and no other thickness was tried."], "structure": {"cell": {"a": 4.03, "c": 11.715}, "sites": [["La", "2a", 0, 0, 0], ["Rh", "4d", 0, 0.5, 0.25], ["Si", "4e", 0, 0, 0.3525], ["N", "2b", 0, 0, 0.5]], "relaxed_in": "r²SCAN", "starting_structure": "a calculated one, made by putting other elements into a structure from the Materials Project or the Crystallography Open Database and relaxing it with the learned potential PET-OMat", "slab": {"atoms": 48, "thickness_A": 15.2, "surface_cell": {"a": 6.51, "b": 8.06, "gamma": 72.0}}}, "values": {"surface_energy_J_per_m2": 1.76, "work_function_eV": 2.85, "tensile_surface_stress_averaged_over_directions_N_per_m": 0.6, "outer_atoms_move_out_from_slab_middle_A": {"La": -0.41}}, "ground_state": {"method": "r²SCAN", "program": "dft", "energy_above_hull_meV_per_atom": 0, "magnetic_order": "none"}, "notes_on_the_results": {"notes": ["The cut breaks 16.0 La–Rh (3.55 Å), 8.0 La–La (4.03 Å), 8.0 La–N (2.85 Å), 8.0 Rh–Rh (2.85 Å) and 8.0 Rh–Si (2.35 Å) bonds per nm², for the two new faces together.", "Another cut of this face gives 1.9 J/m², as the mean of its two sides."]}, "run_times": {"this_property": ["The learned potential PET-OMat, first guess at the structure, which DFT may not use (6 atoms): 17 s on 4 vCPUs (AMD EPYC).", "The learned potential PET-OMat, screening and relaxations of candidate slabs, 3 runs (at most 112 atoms): from 61 s (1 face) to 2.8 min (12 faces) on 16 vCPUs, summing to 5.0 min.", "r²SCAN relaxation in a fixed cell, 5 runs (cell with vacuum): from 46 s (36 atoms, 49 k-points, 5 steps) to 97 s (24 atoms, 81 k-points, 6 steps) on 16 vCPUs, summing to 5.4 min.", "r²SCAN single point, 8 runs: from 17 s (12 atoms, 1,200 k-points) to 3.5 min (60 atoms, 49 k-points, cell with vacuum) on 16 vCPUs, summing to 13 min.", "r²SCAN single point, 2 runs (6 atoms): 2.6 min (3,528 k-points) and 3.1 min (2,352 k-points) on 4 vCPUs (Intel Xeon).", "Together these used 6.8 vCPU-hours.", "These runs were for 5 cuts of its faces together."]}}